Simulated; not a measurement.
{"formula": "CuAlP2Se6", "space_group": "R3", "property": "relaxed structure and formation energy", "method": {"name": "r²SCAN+rVV10", "program": "dft", "known_error": "On layered crystals in our tests, it missed measured formation enthalpies by 0.08 eV per atom and volumes by 1.9% on average. Its competing phases and elements may have used any of our builds. Put on one zero, their energies agreed within 0.13 meV per atom in nine of ten, but about one magnetic run in fifty ended in another state."}, "notes": ["A learned potential took the relaxation's first steps, and DFT finished it. No distortion of lower symmetry was looked for, except any that an order of spins or orbitals brings, so the crystal may be unstable against one.", "The hull is built from a list of measured and predicted phases of these elements, in the same method. Most of those were relaxed by a learned potential and then loosely by DFT, which in a few left the potential's cell as it was.", "In our tests the cohesive energies of 22 transition metals missed by 0.4 eV per atom on average, and a compound carries its elements' errors in proportion.", "A label such as P1 counts that element's sites, in the structure's order.", "The formation energy is relative to fcc Cu, fcc Al, black P (measured enthalpies usually start from red P or else from white P, which lies higher) and trigonal Se.", "r²SCAN+rVV10 puts Cu's and Ag's filled d levels too high, so such a compound's gap is typically 0.6 to 1.1 eV too narrow, and can close."], "caution": "Some of these results are doubtful; see the notes after them.", "values": {"formation_energy_eV_per_atom": -0.364, "energy_above_hull_meV_per_atom": 0, "cohesive_energy_eV_per_atom": 3.48, "band_gap_eV": 1.66, "gap_is_direct": false, "least_direct_gap_eV": 1.67, "density_g_per_cm3": 4.52, "volume_Å3_per_atom": 22.99, "magnetic_order": "none", "dimensions_of_bonding": 2, "is_polar": true, "nearest_neighbours_Å": {"P–Se": 2.19, "P–P": 2.21, "Cu–Se": 2.33, "Al–Se": 2.53}, "neighbours": {"Cu": "3 Se at 2.33 Å [CuSe₃, with angles of 116°]", "Al": "6 Se (3 at 2.53 and 3 at 2.65 Å) [AlSe₆ octahedron, angles 76 to 99°]", "P1": "1 P at 2.21 Å and 3 Se at 2.22 Å", "P2": "3 Se at 2.19 Å and 1 P at 2.21 Å", "Se1": "1 P at 2.19 Å and 1 Al at 2.53 Å (P–Se–Al 106°)", "Se2": "1 P at 2.22 Å, 1 Cu at 2.33 Å (P–Se–Cu 106°) and 1 Al at 2.65 Å"}, "shortest_distances_of_other_pairs_Å": {"Cu–Al": 3.9}, "lowest_mixture_of_other_formulas": [{"formula": "AlPSe4", "space_group": "P-42c", "share_of_atoms": 0.6, "formation_energy_eV_per_atom": -0.471, "structure_is_by_analogy": true}, {"formula": "Cu3PSe4", "space_group": "Pmn2_1", "share_of_atoms": 0.267, "formation_energy_eV_per_atom": -0.195, "structure_is_from": "the Materials Project"}, {"formula": "PSe", "space_group": "P2_1/c", "share_of_atoms": 0.133, "formation_energy_eV_per_atom": -0.082, "structure_is_from": "the Materials Project"}], "energy_above_that_mixture_meV_per_atom": -19}, "structure": {"cell": {"a": 6.299, "c": 20.07}, "sites": [["Cu", "3a", 0, 0, 0], ["Al", "3a", 0, 0, 0.4033], ["P", "3a", 0, 0, 0.6747], ["P", "3a", 0, 0, 0.7848], ["Se", "9b", 0.0105, 0.3477, 0.1454], ["Se", "9b", 0.0252, 0.6497, 0.9774]], "relaxed_in": "r²SCAN+rVV10", "before_relaxation": {"source": "a calculated one from the Materials Project", "space_group": "R3", "cell": {"a": 6.286, "c": 20.767}, "sites": [["Cu", "3a", 0, 0, 0], ["Al", "3a", 0, 0, 0.3344], ["P", "3a", 0, 0, 0.6133], ["P", "3a", 0, 0, 0.7205], ["Se", "9b", 0.0173, 0.3486, 0.0807], ["Se", "9b", 0.0193, 0.6686, 0.9206]]}}, "notes_on_the_results": {"notes": ["The crystal's relaxation moved far from the starting structure.", "Through its 3 Se, Cu shares corners with 3 Al and 3 P. Through its 6 Se, Al shares corners with 3 Cu and 6 P. Through its 3 Se, P1 shares corners with 3 Cu and 3 Al. Through its 3 Se, P2 shares corners with 3 Al.", "The strongest bonds, judged by their lengths, form layers, and the shortest contact between those is Se–Se at 3.83 Å.", "Another structure of this formula, one from the Materials Project in space group R3 too but with its atoms arranged differently, lies 6 meV per atom above the crystal.", "The relaxed crystal is itself among the listed phases, one from our own calculations.", "No moments survive from a start with parallel spins.", "The band gap is indirect, from a point near k = (0.31, 0.34, 0.7) to Γ. The least direct gap lies at Γ. Here k is in the reciprocal axes of the conventional cell."]}, "run_times": {"relaxation_and_ground_state": ["The learned potential PET-MAD, first guess at the structure, which DFT may not use (10 atoms): 26 s on 4 vCPUs (Intel Xeon).", "r²SCAN+rVV10 single point (10 atoms, 50 k-points, spin-polarised): 11 s on 4 vCPUs (AMD EPYC).", "r²SCAN+rVV10 relaxation (10 atoms, 50 k-points, 14 steps): 37 s on 4 vCPUs (AMD EPYC).", "r²SCAN+rVV10 relaxation (10 atoms, 196 k-points, 2 steps): 8 s on 16 vCPUs (AMD EPYC).", "r²SCAN+rVV10 single point with band energies (10 atoms, 50 k-points, bands at 64 k-points): 10 s on 16 vCPUs (AMD EPYC).", "r²SCAN+rVV10 single point with band energies, 2 runs (10 atoms, 50 k-points): 15 s (bands at 25 k-points) and 16 s (bands at 15 k-points) on 4 vCPUs (AMD EPYC).", "Together these used 12 vCPU-minutes."]}}